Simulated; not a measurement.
{"material": "amorphous SiO₂/largely crystalline HfO₂ with an oxide layer of Zr, at 10.9×10¹⁴ cations/cm²", "family": "thinner and thicker dipole layers between amorphous silica and largely crystalline hafnia", "design": {"dopant": "Zr", "codopant": null, "share": 50, "cations": 12}, "added_cations_1e14_per_cm2": {"Zr": 10.88}, "method": "Learned potentials made this structure. NEP89 quenched the two films, and PET-MAD relaxed them, and then, with every mass set to 25 u, melted the middle of the stack at 5000 K, held it at 3200 K for 4.5 ps, cooled it to 1400 K in 9 ps and then to 100 K, and relaxed it. r²SCAN at 500 eV (PAW, Γ point, dipole correction) then relaxed it for up to 12 steps, towards 0.12 eV/Å. Atoms tagged 0 stayed where the potentials put them, and those tagged 2 moved as one body. The undoped stacks' and crystalline oxides' values were calculated beforehand in the DFT code, with the same PAW files. A threshold shift is the vacuum step of a blank, which is the same stack with a layer of HfO₂, less this stack's. The blank's layer has as many cations as this one. What HSE06 adds to the blank is taken from a blank with eight. No cell was tested for whether bonds still join the silica to the hafnia.", "check_against_measurements": "At this dose the method failed its check. With La, Al and Y, mean shifts from the blank were 0.37 V off, where predicting no shift gives 0.29, though the three came out in the measured order. From the stack with no layer, which wasn't the check's zero, they were 0.20 V off. The measured values were interpolated or scaled from other doses, and the other elements and quantities are unchecked at this one. No measured shift was compared for Zr.", "limits": "There is no silicon channel, gate metal or fixed charge, and the layer was put at the interface by hand. The potentials have no explicit long-range electrostatics. PET-MAD's energies favour large dipoles more than r²SCAN's do, so it probably exaggerates differences between layers. The slab's free faces can set its gap. The melt's height is fixed by an assumed volume for each oxide, which the added thickness mostly repeats.", "note": "This is one small glass. Its step scatters from glass to glass by 0.6 to 1.2 V, depending on the layer, so only the mean of many is a prediction. A state's shares are as the DFT code divides it among the atoms, and another division would give other shares.", "zero_of_the_shifts": "The blank only adds HfO₂ to HfO₂, which should shift nothing, yet its vacuum step lies 0.41 ± 0.05 V from that of the stack with no layer, for an unknown cause. So the zero of these shifts is unsure by about that much, and those from the blank were mostly more negative than the measured ones. This layer's mean shift is negative from the blank and positive from the stack with no layer, so the calculation doesn't show which way it moves a threshold.", "threshold_shift_of_all_cells_V": {"mean": -0.118, "standard_error": 0.066, "cells": 128, "mean_from_the_stack_with_no_layer": 0.292}, "r2SCAN": {"vacuum_step_hafnia_less_silica_eV": -1.24, "slab_gap_eV": 4.25, "highest_filled_state_shares": {"O": 0.96, "Si": 0.0, "Hf": 0.04, "Zr": 0.0}, "lowest_empty_state_shares": {"O": 0.33, "Si": 0.01, "Hf": 0.02, "Zr": 0.64}, "threshold_shift_V": -0.218, "largest_force_left_eV_per_angstrom": 0.104, "dopants": {"Zr": {"effective_coordination_number": 5.56, "oxygen_bond_angstrom": 2.104, "share_of_its_oxygens_on_Si": 0.22, "share_of_its_oxygens_on_Hf": 0.42}}, "Si_O_Si_bridges": 44, "oxygens_on_one_Si": 8, "O_O_bonds": 0}, "structure_from_the_learned_potentials": {"cell_angstrom": [10.5, 10.5, 30.0], "elements": "O O O O O O O O O Si O O Si Si O Si Si Si O O O O O O O Si O O O O O Si O O O O O O O O O O Si Si Si O Si O O O Si O O O Si Si O O Si Si Si O Si O Si Si O O Si O Si Si O Hf O O O O O O O Hf Hf O O O Hf Hf O Hf O O O Hf Hf O Hf O O O Hf O O O O O O Hf O O O O Hf O O Hf O Hf Hf O O O O Hf O Hf O O O O O Hf O Hf Hf O Hf Hf O Hf O Hf O O O O O O O O O O Zr O O Zr Zr Zr Zr Zr Zr O O O O O Zr O O Zr O O Zr O Zr O O O O Zr", "tags": "100100010010101110101101110110001101111000110010000000101110111110110000222121121221112121122211111112121211212221111122122112111222221221222122111111111111111111111111111111111111", "positions_angstrom": [[2.606, 2.469, 10.323], [7.977, 2.748, 6.799], [0.426, 9.484, 7.381], [1.412, 4.551, 14.778], [2.584, 2.646, 5.671], [4.185, 0.449, 6.133], [9.515, 9.741, 5.194], [1.591, 5.767, 9.849], [2.039, 4.202, 7.698], [7.746, 1.691, 7.994], [2.188, 6.44, 12.373], [6.371, 1.012, 7.538], [2.623, 1.096, 9.43], [0.568, 9.525, 5.755], [3.508, 3.9, 12.524], [5.268, 4.877, 9.61], [1.069, 5.796, 11.398], [9.56, 9.828, 8.169], [6.88, 9.937, 9.782], [1.297, 8.131, 5.257], [8.424, 6.177, 10.049], [4.19, 0.648, 9.388], [8.597, 4.931, 5.557], [8.106, 8.317, 11.605], [7.558, 2.178, 9.528], [0.075, 2.912, 12.287], [0.085, 3.268, 6.169], [7.645, 6.003, 12.565], [5.589, 5.735, 10.974], [8.351, 9.051, 7.414], [9.152, 0.88, 7.999], [5.559, 10.349, 6.791], [4.518, 1.482, 11.97], [10.204, 6.625, 11.767], [2.138, 6.81, 7.433], [1.631, 0.152, 10.397], [9.498, 9.349, 9.698], [7.291, 2.622, 12.165], [9.76, 7.832, 15.435], [9.245, 4.48, 8.141], [2.243, 1.184, 7.824], [7.773, 6.522, 7.509], [8.615, 6.788, 11.52], [4.414, 10.376, 12.307], [9.147, 3.828, 6.633], [1.614, 5.299, 5.375], [3.864, 2.838, 11.336], [8.038, 7.598, 5.172], [1.598, 0.23, 5.422], [6.657, 4.666, 8.768], [1.607, 3.85, 6.179], [4.051, 5.562, 8.691], [10.165, 6.702, 6.537], [6.602, 9.758, 5.651], [8.176, 1.984, 11.004], [1.216, 6.734, 6.098], [1.102, 1.675, 12.586], [6.076, 4.3, 13.588], [5.259, 9.918, 9.553], [2.69, 1.112, 6.254], [6.049, 5.566, 12.524], [4.991, 6.404, 13.467], [8.204, 9.605, 10.659], [4.793, 9.395, 11.034], [1.442, 0.121, 12.063], [8.066, 5.465, 8.689], [4.888, 3.446, 10.23], [8.464, 0.453, 11.489], [8.619, 6.443, 6.136], [5.19, 9.317, 8.022], [2.451, 5.576, 8.446], [8.099, 9.102, 5.802], [5.722, 4.009, 23.011], [4.253, 7.509, 24.398], [2.957, 2.262, 24.773], [7.099, 5.905, 21.128], [5.399, 9.259, 24.824], [7.303, 4.144, 19.35], [7.146, 2.251, 21.129], [8.252, 4.011, 22.821], [9.198, 5.766, 16.847], [6.839, 5.759, 23.302], [1.588, 2.262, 23.298], [1.873, 2.171, 21.079], [9.918, 7.358, 19.068], [4.583, 7.447, 18.781], [1.59, 9.261, 23.296], [0.705, 5.753, 19.418], [0.151, 2.259, 24.825], [3.245, 0.436, 20.697], [1.405, 5.998, 17.393], [2.958, 9.264, 24.771], [2.956, 5.765, 24.772], [4.253, 0.509, 24.401], [8.663, 4.011, 20.796], [4.39, 1.234, 16.181], [3.361, 3.98, 20.7], [4.652, 0.533, 18.974], [4.367, 5.822, 20.85], [7.048, 2.269, 17.69], [5.952, 9.302, 19.319], [3.003, 7.511, 22.814], [4.484, 9.22, 20.755], [5.398, 5.758, 24.824], [7.382, 4.19, 15.557], [8.207, 5.762, 24.777], [4.393, 2.19, 20.921], [5.912, 2.228, 19.449], [0.472, 4.012, 23.012], [7.122, 9.19, 21.122], [0.474, 7.511, 23.011], [0.151, 9.261, 24.824], [9.504, 7.51, 24.404], [7.178, 1.11, 15.197], [9.742, 2.282, 20.885], [5.867, 5.783, 19.42], [1.413, 2.107, 17.224], [0.327, 9.245, 18.899], [4.252, 4.008, 24.402], [8.253, 0.511, 22.819], [1.956, 9.266, 21.197], [8.209, 2.263, 24.778], [8.254, 7.51, 22.819], [0.739, 2.309, 19.321], [1.852, 5.853, 21.118], [6.84, 2.261, 23.304], [1.98, 7.643, 19.114], [7.24, 7.598, 19.067], [7.254, 0.411, 19.281], [3.002, 0.511, 22.815], [5.725, 0.511, 23.011], [9.505, 0.509, 24.402], [0.474, 0.511, 23.007], [1.588, 5.762, 23.298], [3.235, 7.582, 20.702], [5.399, 2.26, 24.828], [6.841, 9.26, 23.301], [8.618, 0.549, 20.736], [5.727, 7.51, 23.01], [9.503, 4.01, 24.405], [8.208, 9.263, 24.776], [8.547, 7.522, 20.699], [3.0, 4.011, 22.817], [0.15, 5.761, 24.826], [9.681, 9.321, 20.685], [0.806, 4.298, 11.973], [1.864, 7.417, 15.14], [2.861, 10.127, 12.654], [1.944, 4.021, 19.291], [9.899, 4.01, 18.961], [9.846, 0.301, 15.573], [3.99, 5.966, 15.894], [5.522, 10.288, 15.553], [3.977, 9.168, 16.534], [9.325, 2.59, 16.508], [5.959, 5.753, 15.413], [7.576, 2.783, 14.135], [0.46, 2.016, 15.427], [0.411, 6.056, 15.722], [8.154, 4.04, 17.452], [2.793, 0.445, 17.066], [4.814, 3.978, 19.173], [1.455, 9.171, 17.096], [9.183, 9.268, 17.643], [6.573, 5.673, 17.432], [9.641, 2.68, 11.003], [2.985, 7.478, 17.114], [1.93, 0.411, 19.098], [6.903, 7.463, 15.472], [0.641, 9.248, 14.911], [0.437, 9.666, 12.914], [9.69, 5.737, 20.929], [8.176, 7.596, 17.002], [1.845, 0.499, 15.216], [8.327, 0.654, 17.137], [9.832, 0.793, 18.843], [5.292, 10.013, 13.594], [9.686, 2.909, 13.711], [6.728, 9.636, 17.129], [3.048, 5.425, 13.794]]}, "structure_after_r2SCAN": {"cell_angstrom": [10.5, 10.5, 30.0], "elements": "O O O O O O O O O Si O O Si Si O Si Si Si O O O O O O O Si O O O O O Si O O O O O O O O O O Si Si Si O Si O O O Si O O O Si Si O O Si Si Si O Si O Si Si O O Si O Si Si O Hf O O O O O O O Hf Hf O O O Hf Hf O Hf O O O Hf Hf O Hf O O O Hf O O O O O O Hf O O O O Hf O O Hf O Hf Hf O O O O Hf O Hf O O O O O Hf O Hf Hf O Hf Hf O Hf O Hf O O O O O O O O O O Zr O O Zr Zr Zr Zr Zr Zr O O O O O Zr O O Zr O O Zr O Zr O O O O Zr", "tags": "100100010010101110101101110110001101111000110010000000101110111110110000222121121221112121122211111112121211212221111122122112111222221221222122111111111111111111111111111111111111", "positions_angstrom": [[2.665, 2.54, 10.244], [7.977, 2.748, 6.799], [0.426, 9.484, 7.381], [1.648, 4.663, 14.641], [2.584, 2.646, 5.671], [4.185, 0.449, 6.133], [9.515, 9.741, 5.194], [1.601, 5.863, 9.801], [2.039, 4.202, 7.698], [7.746, 1.691, 7.994], [2.297, 6.464, 12.303], [6.371, 1.012, 7.538], [2.719, 1.155, 9.378], [0.568, 9.525, 5.755], [3.583, 3.953, 12.46], [5.276, 4.891, 9.58], [1.144, 5.864, 11.352], [9.56, 9.828, 8.169], [6.891, 9.941, 9.781], [1.297, 8.131, 5.257], [8.49, 6.21, 10.018], [4.294, 0.751, 9.317], [8.597, 4.931, 5.557], [8.152, 8.348, 11.601], [7.558, 2.2, 9.506], [0.212, 2.929, 12.079], [0.085, 3.268, 6.169], [7.752, 6.006, 12.506], [5.646, 5.791, 10.892], [8.351, 9.051, 7.414], [9.152, 0.88, 7.999], [5.559, 10.349, 6.791], [4.511, 1.487, 11.917], [10.285, 6.69, 11.757], [2.138, 6.81, 7.433], [1.78, 0.171, 10.322], [9.509, 9.425, 9.722], [7.499, 2.938, 12.016], [10.114, 8.124, 15.18], [9.245, 4.48, 8.141], [2.243, 1.184, 7.824], [7.773, 6.522, 7.509], [8.703, 6.839, 11.478], [4.46, 10.375, 12.237], [9.147, 3.828, 6.633], [1.614, 5.299, 5.375], [3.905, 2.868, 11.295], [8.038, 7.598, 5.172], [1.598, 0.23, 5.422], [6.657, 4.666, 8.768], [1.607, 3.85, 6.179], [4.051, 5.562, 8.691], [10.165, 6.702, 6.537], [6.602, 9.758, 5.651], [8.261, 2.042, 10.939], [1.216, 6.734, 6.098], [1.308, 1.768, 12.449], [6.083, 4.422, 13.542], [5.282, 9.96, 9.517], [2.69, 1.112, 6.254], [6.146, 5.637, 12.414], [5.177, 6.622, 13.289], [8.209, 9.662, 10.684], [4.721, 9.403, 10.934], [1.564, 0.186, 11.951], [8.066, 5.465, 8.689], [4.956, 3.462, 10.222], [8.349, 0.523, 11.528], [8.619, 6.443, 6.136], [5.19, 9.317, 8.022], [2.451, 5.576, 8.446], [8.099, 9.102, 5.802], [6.298, 4.363, 22.66], [4.828, 7.864, 24.048], [3.532, 2.616, 24.422], [7.648, 6.242, 20.796], [5.975, 9.613, 24.473], [7.791, 4.47, 19.03], [7.701, 2.596, 20.784], [8.827, 4.365, 22.47], [9.582, 6.129, 16.637], [7.414, 6.113, 22.951], [2.164, 2.616, 22.948], [2.423, 2.515, 20.721], [10.444, 7.713, 18.772], [5.102, 7.793, 18.521], [2.165, 9.615, 22.945], [1.197, 6.082, 19.112], [0.726, 2.613, 24.474], [3.781, 0.782, 20.343], [1.774, 6.297, 17.089], [3.533, 9.618, 24.42], [3.531, 6.119, 24.421], [4.828, 0.863, 24.05], [9.189, 4.34, 20.447], [4.856, 1.447, 15.818], [3.88, 4.321, 20.353], [5.19, 0.87, 18.67], [4.899, 6.153, 20.553], [7.436, 2.631, 17.306], [6.464, 9.64, 19.017], [3.578, 7.865, 22.463], [5.014, 9.573, 20.454], [5.973, 6.112, 24.473], [7.88, 4.61, 15.199], [8.782, 6.116, 24.427], [4.932, 2.542, 20.594], [6.42, 2.572, 19.126], [1.048, 4.366, 22.661], [7.67, 9.556, 20.774], [1.049, 7.866, 22.66], [0.726, 9.615, 24.473], [10.079, 7.865, 24.053], [7.578, 1.288, 14.94], [10.291, 2.626, 20.554], [6.366, 6.128, 19.134], [1.885, 2.45, 16.906], [0.814, 9.592, 18.585], [4.827, 4.362, 24.051], [8.828, 0.865, 22.468], [2.493, 9.61, 20.835], [8.784, 2.617, 24.428], [8.829, 7.864, 22.469], [1.26, 2.65, 18.979], [2.395, 6.204, 20.775], [7.415, 2.615, 22.953], [2.492, 7.958, 18.764], [7.748, 7.908, 18.763], [7.781, 0.781, 18.925], [3.578, 0.865, 22.464], [6.3, 0.865, 22.661], [10.08, 0.863, 24.052], [1.049, 0.865, 22.657], [2.163, 6.116, 22.947], [3.773, 7.926, 20.347], [5.974, 2.614, 24.478], [7.416, 9.614, 22.95], [9.153, 0.902, 20.387], [6.302, 7.864, 22.66], [10.078, 4.364, 24.054], [8.784, 9.617, 24.426], [9.086, 7.863, 20.365], [3.575, 4.365, 22.466], [0.725, 6.115, 24.475], [10.208, 9.674, 20.368], [0.871, 4.337, 11.772], [2.224, 7.627, 14.883], [2.916, 10.098, 12.651], [2.446, 4.368, 18.954], [10.39, 4.337, 18.62], [10.271, 0.614, 15.341], [4.332, 6.177, 15.728], [5.961, 10.434, 15.284], [4.384, 9.429, 16.263], [9.745, 2.897, 16.248], [6.311, 6.067, 15.198], [7.796, 3.034, 13.979], [0.89, 2.384, 15.143], [0.725, 6.325, 15.46], [8.602, 4.364, 17.139], [3.227, 0.751, 16.696], [5.311, 4.324, 18.84], [1.861, 9.482, 16.758], [9.615, 9.594, 17.374], [6.988, 5.988, 17.13], [9.812, 2.521, 10.812], [3.367, 7.747, 16.796], [2.45, 0.74, 18.745], [7.207, 7.818, 15.194], [0.983, 9.541, 14.7], [0.474, 9.806, 12.73], [10.217, 6.065, 20.605], [8.549, 7.971, 16.7], [2.232, 0.838, 14.92], [8.776, 0.976, 16.85], [10.35, 1.123, 18.52], [5.493, 10.029, 13.391], [9.868, 3.019, 13.494], [7.171, 9.878, 16.888], [3.331, 5.551, 13.688]]}, "run_times": ["melt and quench of 2 cells with the learned potential PET-MAD, 64 runs (180 atoms): 3,702 to 5,894 s each on 4 vCPUs (AMD EPYC, Intel Xeon).", "r²SCAN relaxation, 128 runs (180 atoms): 91 to 1,520 s each on 16 vCPUs (AMD EPYC, Intel Xeon).", "HSE06 single point, 4 runs (180 atoms): 464 to 622 s each on 16 vCPUs (AMD EPYC)."]}